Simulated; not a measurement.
{"formula": "HfZrO4", "space_group": "I4_1/a", "property": "surface energy and band edges", "of": {"face": "(1 0 1)", "termination": "O, with Zr at 0.44 Å, O at 0.89 Å, O at 1.14 Å and Hf at 1.58 Å beneath it as cut"}, "method": {"name": "r²SCAN on a slab", "program": "dft"}, "notes": ["The cut breaks 20.4 Zr–O (2.07 to 2.39 Å) and 6.8 Hf–O (2.39 Å) bonds per nm², for the two new faces together.", "The slab is bare and stoichiometric. A learned potential (PET-OMat) chose its cut and starting positions, from which r²SCAN relaxed it, with its middle held.", "The values leave out spin–orbit coupling.", "The remaining notes are on the crystal's structure and ground state.", "The gap in r²SCAN is typically 20 to 30% too narrow, by our tests."], "caution": "Some of these results are doubtful; see the notes after them.", "structure": {"origin_choice": 2, "cell": {"a": 5.076, "c": 10.43}, "sites": [["Hf", "4a", 0, 0.25, 0.125], ["Zr", "4b", 0, 0.25, 0.625], ["O", "16f", 0.2486, -0.0012, 0.7768]], "relaxed_in": "r²SCAN", "starting_structure": "a calculated one from the Materials Project", "slab": {"atoms": 60, "thickness_A": 22.8, "surface_cell": {"a": 5.08, "b": 6.33, "gamma": 113.6}}}, "values": {"surface_energy_J_per_m2": null, "ionisation_energy_eV": null, "electron_affinity_eV": null}, "ground_state": {"method": "r²SCAN", "program": "dft", "energy_above_hull_meV_per_atom": 38, "magnetic_order": "none"}, "notes_on_the_results": {"notes": ["More than 3.5 Å below the face, neighbouring atoms move 0.5 Å against each other as the slab relaxes, so it may no longer be a piece of this crystal. So its figures are unreliable, and none is given as a value."], "on_the_method": {"known_error": "None applies, since it gives no value."}}, "run_times": {"this_property": ["The learned potential PET-OMat, first guess at the structure, which DFT may not use (12 atoms): 9 s on 4 vCPUs (AMD EPYC).", "The learned potential PET-OMat, screening and relaxations of candidate slabs, 3 runs (at most 128 atoms): from 65 s (1 face) to 8.2 min (13 faces) on 16 vCPUs (AMD EPYC), summing to 11 min.", "r²SCAN relaxation in a fixed cell, 8 runs (cell with vacuum): from 17 s (24 atoms, 16 k-points, 5 steps) to 61 s (96 atoms, 6 k-points, 8 steps) on 16 vCPUs (AMD EPYC), summing to 5.1 min.", "r²SCAN single point, 8 runs (cell with vacuum): from 11 s (60 atoms, 4 k-points) to 38 s (96 atoms, 9 k-points) on 16 vCPUs (AMD EPYC), summing to 3.0 min.", "r²SCAN single point, 6 runs: from 8 s (12 atoms, 108 k-points) to 33 s (36 atoms, 16 k-points, cell with vacuum) on 4 vCPUs (AMD EPYC), summing to 95 s.", "r²SCAN single point with band energies, 4 runs (cell with vacuum): from 28 s (36 atoms, 16 k-points, bands at 38 k-points) to 91 s (96 atoms, 9 k-points, bands at 17 k-points) on 16 vCPUs (AMD EPYC), summing to 4.3 min.", "r²SCAN single point with band energies (12 atoms, 4×4×4 k-mesh, bands at 1 k-point): 6 s on 4 vCPUs (AMD EPYC).", "HSE06 single point with band energies (12 atoms, 4×4×4 k-mesh, bands at 1 k-point): 11 s on 16 vCPUs (AMD EPYC).", "HSE06 single point, 3 runs (cell with vacuum): from 25 s (24 atoms, 9 k-points) to 82 s (60 atoms, 4 k-points) on 16 vCPUs (AMD EPYC), summing to 3.0 min.", "Together these used 7.2 vCPU-hours.", "These runs were for 4 cuts of its faces together."]}}